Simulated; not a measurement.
{"formula": "BaN2", "space_group": "I4/mmm", "property": "altermagnetism and spin splitting", "method": {"name": "r²SCAN", "program": "dft", "known_error": "Its classing of a given order agreed with a second analysis for all 137 antiferromagnets in our tests, so it is as sure as the calculated order and structure."}, "notes": ["The remaining notes are on the crystal's structure and ground state.", "r²SCAN makes azides too stable beside N₂. So an azide can seem stable though the real one would release energy by giving off N₂."], "caution": "The crystal's structure or ground state is in some doubt; see the notes after the results.", "values": {"is_altermagnet": false, "largest_spin_moment_within_a_sphere_μB": 0.24}, "structure": {"cell": {"a": 4.103, "c": 6.65}, "sites": [["Ba", "2a", 0, 0, 0], ["N", "4e", 0, 0, 0.4065]], "relaxed_in": "r²SCAN", "starting_structure": "a calculated one from the Alexandria database"}, "ground_state": {"method": "r²SCAN", "program": "dft", "energy_above_hull_meV_per_atom": 0, "magnetic_order": "antiferromagnetic"}, "notes_on_the_results": {"notes": ["In the calculated order, spins are parallel out to 1.24 Å, and opposed in all of the N–N pairs at 3.57 Å and in none at 4.10 Å. The real crystal's pattern can be another.", "It isn't an altermagnet, since a translation takes one spin's atoms to the other's, which makes the two spins' bands the same at every k-point. None of the orders that were searched is one.", "The remaining notes are on the crystal's structure and ground state.", "Only some starts reach its moments, and DFT often gives such a metal moments that the real one lacks, so this one's may not be real.", "The ground state's bands, in r²SCAN, touch or overlap only slightly, and that functional can close a real gap."]}}